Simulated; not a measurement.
{"formula": "RbCuPS4", "space_group": "I4/mcm", "property": "refractive index and optical absorption", "method": {"name": "r²SCAN+rVV10 by independent particles, moved to HSE06's gap, without excitons, local fields, phonons or spin–orbit coupling", "program": "dft", "known_error": "We have no test on magnets, and in our tests on 54 other crystals with direct gaps over 1.2 eV, it missed the refractive index measured below the gap by 3% on average."}, "notes": ["The onsets share the error of HSE06's gap. In our tests on 44 magnetic insulators of 3d metals, HSE06 missed the measured gap, mostly an edge of absorption, by 0.7 eV on average, and was usually too wide.", "The remaining notes are on the crystal's structure and ground state.", "Without a U, the gap in r²SCAN+rVV10 of a compound with moments on an open d shell can be several times too narrow.", "r²SCAN+rVV10 can choose the wrong magnetic order, or give one to a crystal that really has none."], "caution": "Some of these results are doubtful; see the notes after them.", "values": {"refractive_index_at_long_wavelengths": 2.18, "electronic_permittivity": 4.77, "refractive_index_at_589_nm": 1.74, "refractive_index_at_589_nm_by_polarisation": {"across c": 1.55, "along c": 2.09}, "birefringence_at_long_wavelengths": 0.434, "birefringence_at_589_nm": 0.541, "abbe_number": null, "onset_of_direct_absorption_at_1_per_μm_eV": 1.97, "onset_above_band_gap_eV": 0.05, "onset_of_direct_absorption_at_10_per_μm_eV": 1.99, "direct_absorption_at_589_nm_per_μm": 66, "efficiency_of_an_ideal_solar_cell_0.5_μm_thick_by_direct_absorption_percent": 12.7}, "structure": {"cell": {"a": 8.111, "c": 12.01}, "sites": [["Rb", "4a", 0, 0, 0.25], ["Cu", "4d", 0, 0.5, 0], ["P", "4b", 0, 0.5, 0.25], ["S", "16l", 0.1368, 0.6368, 0.1402]], "relaxed_in": "r²SCAN+rVV10", "starting_structure": "a calculated one from the Open Quantum Materials Database"}, "ground_state": {"method": "r²SCAN+rVV10", "program": "dft", "energy_above_hull_meV_per_atom": 30, "magnetic_order": "antiferromagnetic"}, "notes_on_the_results": {"notes": ["Every transition is moved up by 1.17 eV, which makes the least direct gap 1.95 eV, as in HSE06. The band gap in HSE06 is 1.92 eV, and without phonons nothing is absorbed between the two.", "The transition across r²SCAN+rVV10's least direct gap is forbidden or nearly so: its Kane energy 2|p|²/m is under 0.01 eV. The first transition at that point whose mean Kane energy is 1 eV or more lies 1.94 eV higher. But absorption is strong just above that gap, so the transition across the least direct gap doesn't describe the edge.", "Up to 9 eV, the mean ε₂, smoothed by 0.1 eV, has 5 peaks, of which the lowest in energy and the most prominent are 9.8 at 2.1 eV, 3.8 at 3.8 eV, 3.0 at 6.1 eV and 6.5 at 7.7 eV.", "Light of 589 nm lies above the direct gap, so the index there is the real part of a complex one, which we haven't tested and which can change fast with the wavelength. The mean index doesn't rise from 656 nm to 486, where it is 3.10 and 1.66, so it has no Abbe number.", "Sunlight (AM1.5G) offers 16.4 mA/cm² above the band gap of 1.92 eV, of which a film 500 nm thick on a mirror, with no reflection at its front, absorbs 8.6. With only the radiative loss of a perfect absorber with that gap, a film's efficiency would be 12.7%. That is as uncertain as the absorption near the edge.", "The shift exceeds the gap that it corrects, so the strength of the absorption near the edge is uncertain. Where that absorption is strong, the index is uncertain too, even at long wavelengths. In a magnet one shift for all transitions is crude, and those within an ion's own shell, which colour many such crystals, are missing. Local fields, which are strong in a molecule or a molecular ion, would lower the index most along its bonds, and can halve the birefringence."]}, "run_times": {"this_property": ["HSE06 single point with band energies (28 atoms, 8 k-points, bands at 8 k-points, spin-polarised): 2.4 min on 16 vCPUs (Intel Xeon).", "r²SCAN+rVV10 single point with independent-particle optics (28 atoms, 75 k-points, 254 bands, k·p interpolation between the k-points, spin-polarised): 60 s on 16 vCPUs (AMD EPYC).", "r²SCAN+rVV10 single point with independent-particle optics (28 atoms, 75 k-points, 1 k-point for the optics, 43 empty bands, spin-polarised): 50 s on 16 vCPUs (Intel Xeon).", "Together these used 67 vCPU-minutes."]}}